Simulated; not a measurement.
{"formula": "CaPd2Ga2", "space_group": "P4/nmm", "property": "Bader charges", "method": {"name": "r²SCAN, with Bader's analysis of the density", "program": "our DFT code", "known_error": "In our tests on over 100 crystals, our DFT code's and VASP's mean charges of an element differed by 0.01 e in the median, and by about 0.3 e at most, in perchlorates, where our DFT code's match a calculation with all the electrons."}, "notes": ["Sites are numbered by element in the order of the structure's list, and are given only where an element's atoms differ by 0.05 e or more.", "A Bader charge is not an oxidation state: in a salt it's usually smaller, and in an alloy it also counts how the atoms share the space.", "Our own script averages the atoms' charges, and gives any maximum of the density on a bond between two like atoms of a non-metal or metalloid to those atoms.", "Electrons between the atoms, as in an electride, count as an atom's unless the density has a maximum there."], "values": {"mean_charges_e": {"Ca": 1.44, "Pd": -0.91, "Ga": 0.2}, "charges_of_unlike_sites_e": {"Pd1": -0.68, "Pd2": -1.15, "Ga1": 0.24, "Ga2": 0.15}, "mean_basin_volumes_Å3": {"Ca": 13.9, "Pd": 22.8, "Ga": 16.9}}, "structure": {"origin_choice": 2, "cell": {"a": 4.156, "c": 10.802}, "sites": [["Ca", "2c", 0.25, 0.25, 0.2533], ["Pd", "2a", 0.75, 0.25, 0], ["Pd", "2c", 0.25, 0.25, 0.6373], ["Ga", "2b", 0.75, 0.25, 0.5], ["Ga", "2c", 0.25, 0.25, 0.8688]], "relaxed_in": "r²SCAN", "starting_structure": "a calculated one from the Alexandria database"}, "ground_state": {"method": "r²SCAN", "program": "our DFT code", "energy_above_hull_meV_per_atom": 12, "magnetic_order": "none"}, "run_times": {"this_property": ["Our DFT code, r²SCAN single point with Bader charges (10 atoms, 486 k-points): 21 s on 4 vCPUs (AMD EPYC)."]}}